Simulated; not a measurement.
{"formula": "Ba3Bi2TeO9", "space_group": "P-3c1", "property": "relaxed structure and ground state", "method": {"name": "r²SCAN+D4", "program": "dft", "in_general": "The crystal is relaxed with density functional theory in a plane-wave PAW code, using r²SCAN+D4, with spin. That is r²SCAN, a meta-GGA functional, with the D4 correction for dispersion forces. DFT starts from a learned potential's guess (PET-MAD or PET-OMat) where that lies near the starting structure, and from the starting structure too where the guess goes far. A few collinear magnetic orders are tried wherever a moment survives, and the relaxation keeps the starting symmetry unless such an order lowers it. All this is at 0 K, for perfectly ordered crystals, without zero-point energy, spin–orbit coupling or a Hubbard U. D4 adds an attraction between pairs of atoms, whose strength goes by their elements, their numbers of neighbours and their estimated charges, and a term for triples. For many elements the pairs' strength can change abruptly with the number of neighbours, which put steps of up to 40 meV per atom in the energies of their measured crystals as we scaled the cells. Such steps turned up with Be, Na, Mg, K, Ca, Cr, Mn, Fe, Co, Ni, Rb, Sr, Tc, Ru, Pd, In, Sn, Cs, Ba, Eu, Re, Os, Tl and Pb, though seldom with some of them. Smaller ones, of up to about 7 meV per atom, also turned up with some of the other elements, most often Mo and W.", "caveats": ["Spin–orbit coupling, which is left out, may narrow this gap. In our tests on 266 insulators with bismuth, pooled over methods from PBE and r²SCAN to hybrids and G₀W₀, it took 0.45 eV off the gap in the median, and up to 1.7."]}, "notes": ["The dispersion term of r²SCAN+D4 can change abruptly with an atom's number of neighbours. As we scaled measured crystals' cells, this put steps of up to 10 meV per atom in the energies of some with Ba. We didn't check this crystal or its elements' references for such a step. One could make its cell and energy wrong."], "structure": {"cell": {"a": 6.199, "c": 14.762}, "sites": [["Ba", "2a", 0, 0, 0.25], ["Ba", "4d", "1/3", "2/3", 0.0812], ["Bi", "4d", "1/3", "2/3", 0.3327], ["Te", "2b", 0, 0, 0], ["O", "6f", 0.4452, 0, 0.25], ["O", "12g", 0.0752, 0.2857, 0.9246]], "relaxed_in": "r²SCAN+D4", "starting_structure": "a measured one from the Crystallography Open Database", "before_relaxation": {"space_group": "P-3c1", "cell": {"a": 6.183, "c": 14.864}, "sites": [["Ba", "2a", 0, 0, 0.25], ["Ba", "4d", "1/3", "2/3", 0.081], ["Bi", "4d", "1/3", "2/3", 0.3314], ["Te", "2b", 0, 0, 0], ["O", "6f", 0.4543, 0, 0.25], ["O", "12g", 0.0866, 0.2882, 0.926]]}}, "values": {"volume_Å3_per_atom": 16.38, "density_g_per_cm3": 7.45, "formation_energy_eV_per_atom": -2.149, "band_gap_eV": 2.59, "least_direct_gap_eV": 2.72, "magnetic_order": "none"}, "measured": ["Measured at an unlisted temperature: a = 6.183 Å and c = 14.864 Å (Park and Woodward, International Journal of Inorganic Materials 2, 153, 2000; COD 1521722). The relaxed volume is 0.2% smaller. In the measured cell, the relaxed fractional coordinates put every atom within 0.07 Å of its measured place."], "notes_on_the_results": {"notes": ["Relaxed Ba₃Bi₂TeO₉: space group P-3c1, 30 atoms in the primitive cell, 16.38 Å³ per atom, 7.45 g/cm³", "Neighbours: Ba1 has 12 O (3 at 2.76, 6 at 3.03 and 3 at 3.44 Å) [distorted BaO₁₂ cuboctahedron]. Ba2 has 9 O (3 at 2.69, 3 at 3.09 and 3 at 3.11 Å) [3 more O at 3.53 Å]. Bi has 6 O (3 at 2.19 and 3 at 2.49 Å). Te has 6 O at 1.94 Å [TeO₆ octahedron]. O1 has 2 Bi at 2.19 Å (162° apart) and 4 Ba (1 at 2.76, 2 at 3.09 and 1 at 3.44 Å). O2 has 1 Te at 1.94 Å, 1 Bi at 2.49 Å and 3 Ba (1 at 2.69, 1 at 3.03 and 1 at 3.11 Å). The shortest Ba–Bi distance is 3.67 Å and Ba–Te 3.69 Å.", "Formation energy: −2.149 eV per atom, from bcc Ba (space group Im-3m), rhombohedral Bi (space group R-3m), trigonal Te (space group P3_121) and O₂ molecules.", "Magnetism: no moments survive from a start with parallel spins.", "Band gap (r²SCAN+D4): 2.59 eV, indirect, from a point near k = (0.01, 0.25, 0.11) to Γ. At their nearest, the two edges' k-points lie 0.30 Å⁻¹ apart. The least direct gap is 2.72 eV, at Γ. Spin–orbit coupling, which is left out, may narrow this gap. In our tests on 266 insulators with bismuth, pooled over methods from PBE and r²SCAN to hybrids and G₀W₀, it took 0.45 eV off the gap in the median, and up to 1.7. Here k is in the reciprocal axes of the conventional cell."]}, "run_times": {"this_calculation": ["r²SCAN+D4 single point (30 atoms, 36 k-points, spin-polarised): 13 s on 16 vCPUs (Intel Xeon).", "r²SCAN+D4 single point (30 atoms, 72 k-points): 19 s on 4 vCPUs (Intel Xeon).", "r²SCAN+D4 relaxation (30 atoms, 36 k-points, 5 steps): 11 s on 16 vCPUs (Intel Xeon).", "r²SCAN+D4 single point with band energies, 3 runs (30 atoms, 36 k-points): from 10 s to 14 s (both of those: bands at 34 k-points) on 16 vCPUs, summing to 37 s.", "Together these used 18 vCPU-minutes."]}}